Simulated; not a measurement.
{"material": "amorphous SiO₂/largely crystalline HfO₂ with an oxide layer of Ge, at 3.6×10¹⁴ cations/cm²", "family": "thinner and thicker dipole layers between amorphous silica and largely crystalline hafnia", "design": {"dopant": "Ge", "codopant": null, "share": 50, "cations": 4}, "added_cations_1e14_per_cm2": {"Ge": 3.63}, "method": "Learned potentials made this structure. NEP89 quenched the two films, and PET-MAD relaxed them, and then, with every mass set to 25 u, melted the middle of the stack at 5000 K, held it at 3200 K for 4.5 ps, cooled it to 1400 K in 9 ps and then to 100 K, and relaxed it. r²SCAN at 500 eV (PAW, Γ point, dipole correction) then relaxed it for up to 12 steps, towards 0.12 eV/Å. Atoms tagged 0 stayed where the potentials put them, and those tagged 2 moved as one body. The undoped stacks' and crystalline oxides' values were calculated beforehand in the DFT code, with the same PAW files. A threshold shift is the vacuum step of a blank, which is the same stack with a layer of HfO₂, less this stack's. The blank's layer has as many cations as this one. What HSE06 adds to the blank is taken from a blank with eight. No cell was tested for whether bonds still join the silica to the hafnia.", "check_against_measurements": "At this dose the method failed its check. With La, Al and Y, mean shifts from the blank were 0.165 V off, where predicting no shift gives 0.166, though the three came out in the measured order. From the stack with no layer, which wasn't the check's zero, they were 0.05 V off. The measured values were interpolated or scaled from other doses, and the other elements and quantities are unchecked at this one. No measured shift was compared for Ge.", "limits": "There is no silicon channel, gate metal or fixed charge, and the layer was put at the interface by hand. The potentials have no explicit long-range electrostatics. PET-MAD's energies favour large dipoles more than r²SCAN's do, so it probably exaggerates differences between layers. The slab's free faces can set its gap. The melt's height is fixed by an assumed volume for each oxide, which the added thickness mostly repeats.", "note": "This is one small glass. Its step scatters from glass to glass by 0.6 to 1.2 V, depending on the layer, so only the mean of many is a prediction. A state's shares are as the DFT code divides it among the atoms, and another division would give other shares.", "zero_of_the_shifts": "The blank only adds HfO₂ to HfO₂, which should shift nothing, yet its vacuum step lies 0.21 ± 0.05 V from that of the stack with no layer, for an unknown cause. So the zero of these shifts is unsure by about that much, and those from the blank were mostly more negative than the measured ones.", "threshold_shift_of_all_cells_V": {"mean": 0.013, "standard_error": 0.075, "cells": 125, "mean_from_the_stack_with_no_layer": 0.232}, "r2SCAN": {"vacuum_step_hafnia_less_silica_eV": -2.042, "slab_gap_eV": 4.219, "highest_filled_state_shares": {"O": 0.95, "Si": 0.01, "Hf": 0.04, "Ge": 0.0}, "lowest_empty_state_shares": {"O": 0.39, "Si": 0.0, "Hf": 0.61, "Ge": 0.0}, "threshold_shift_V": 0.157, "largest_force_left_eV_per_angstrom": 0.076, "dopants": {"Ge": {"effective_coordination_number": 4.58, "oxygen_bond_angstrom": 1.81, "share_of_its_oxygens_on_Si": 0.39, "share_of_its_oxygens_on_Hf": 0.72}}, "Si_O_Si_bridges": 42, "oxygens_on_one_Si": 12, "O_O_bonds": 0}, "structure_from_the_learned_potentials": {"cell_angstrom": [10.5, 10.5, 28.0], "elements": "O O Si O Si Si Si O O O O Si O O O O O O O Si O Si O Si O Si Si O O Si O Si O O O O O Si O O Si O Si Si O O Si O O O O Si Si O O O Si O Si O O O O O O O O Si O Si Si O Hf O O Hf O Hf O O Hf O Hf O O O O O Hf Hf O O Hf O O O O Hf O O Hf O O O O O O O Hf Hf O O O O Hf O Hf O Hf Hf O O Hf Hf Hf O O Hf O O Hf O Hf O O O O Hf O Hf O O O O O O Ge O O Ge Ge O Ge O O O", "tags": "011100011011011010010101011011011011110001000101111110110001100010011101221111111222212112211211212112111122122121222221122211212222211122112121111111111111", "positions_angstrom": [[1.367, 3.552, 9.042], [1.249, 3.827, 11.657], [7.03, 4.637, 9.528], [5.207, 3.885, 13.001], [2.68, 0.043, 7.247], [1.785, 3.06, 7.545], [7.221, 2.867, 5.93], [4.65, 10.065, 15.254], [7.04, 2.026, 12.222], [1.906, 1.447, 7.478], [6.605, 10.021, 11.543], [7.815, 10.005, 10.474], [5.672, 4.278, 8.634], [3.052, 2.704, 13.541], [8.738, 8.713, 10.7], [3.459, 10.0, 8.593], [3.535, 5.052, 14.629], [0.466, 3.497, 6.62], [2.461, 7.602, 8.572], [3.051, 6.083, 15.76], [6.526, 1.433, 5.529], [3.351, 6.622, 11.481], [8.234, 2.994, 7.283], [8.224, 2.335, 11.157], [9.153, 5.465, 6.553], [5.878, 5.254, 12.444], [0.059, 3.82, 12.736], [6.089, 9.77, 6.763], [8.658, 0.89, 10.556], [6.254, 0.678, 12.633], [8.081, 5.749, 8.871], [10.343, 8.777, 10.761], [2.078, 0.964, 11.935], [5.876, 3.805, 6.143], [0.816, 8.736, 16.827], [0.265, 7.275, 11.179], [6.574, 5.186, 10.994], [2.255, 3.916, 10.417], [10.291, 7.312, 7.866], [7.688, 7.738, 7.341], [4.943, 3.433, 7.454], [9.347, 3.064, 12.017], [8.811, 6.591, 7.674], [9.366, 3.856, 6.4], [3.839, 0.305, 6.099], [3.631, 8.046, 10.698], [5.399, 0.698, 6.495], [3.427, 2.818, 10.798], [0.071, 7.737, 13.882], [6.925, 5.591, 13.65], [2.967, 5.394, 10.438], [0.581, 6.749, 12.691], [6.888, 6.374, 15.058], [5.242, 8.067, 8.553], [10.264, 5.389, 12.992], [4.724, 6.368, 12.293], [3.756, 8.474, 9.124], [8.5, 3.417, 5.011], [6.584, 8.789, 7.93], [4.682, 0.995, 12.47], [0.336, 3.128, 14.164], [1.533, 9.385, 6.95], [3.312, 3.668, 7.244], [7.314, 9.8, 8.979], [4.8, 2.803, 15.498], [0.505, 9.265, 9.343], [5.182, 1.82, 7.686], [3.37, 1.891, 12.153], [7.787, 3.26, 9.916], [4.193, 3.625, 14.248], [1.046, 8.33, 8.129], [0.132, 9.774, 11.983], [8.484, 9.763, 21.455], [4.986, 0.699, 22.982], [1.717, 7.02, 18.769], [2.523, 9.486, 15.645], [1.731, 3.322, 17.127], [0.908, 2.025, 15.666], [7.193, 6.472, 18.351], [3.378, 7.642, 15.79], [1.128, 5.333, 17.668], [10.232, 5.631, 21.173], [1.48, 4.512, 21.459], [3.234, 0.375, 21.17], [3.233, 5.622, 21.164], [8.568, 9.303, 18.953], [10.234, 0.38, 21.162], [6.826, 0.183, 14.099], [9.923, 7.703, 15.717], [6.734, 7.098, 22.555], [1.482, 0.697, 22.983], [8.329, 6.212, 15.857], [6.576, 8.342, 18.804], [1.48, 3.139, 22.933], [6.714, 1.39, 17.141], [1.38, 6.04, 15.822], [4.979, 3.141, 22.937], [4.64, 1.141, 16.595], [3.232, 3.097, 20.977], [0.804, 0.246, 14.624], [10.076, 2.704, 18.83], [8.481, 5.951, 22.989], [3.502, 9.84, 17.47], [2.672, 1.133, 16.053], [3.46, 5.374, 17.235], [5.674, 6.053, 16.077], [10.233, 8.354, 20.976], [6.733, 8.352, 20.972], [6.634, 2.809, 18.761], [10.234, 7.101, 22.561], [4.983, 5.949, 22.978], [4.61, 1.984, 18.474], [10.234, 3.104, 20.975], [8.888, 9.332, 15.976], [3.234, 7.096, 22.552], [3.233, 8.348, 20.968], [10.235, 1.847, 22.557], [6.735, 0.38, 21.165], [6.734, 1.845, 22.56], [2.755, 2.768, 18.876], [1.274, 1.648, 19.21], [8.485, 0.698, 22.983], [1.483, 9.762, 21.454], [3.234, 1.846, 22.561], [0.127, 8.309, 18.811], [1.427, 4.296, 19.402], [8.483, 8.393, 22.928], [3.3, 8.487, 18.837], [4.983, 8.39, 22.926], [8.485, 3.139, 22.93], [4.983, 4.508, 21.458], [6.734, 5.627, 21.167], [8.484, 4.514, 21.46], [6.589, 9.318, 16.988], [9.848, 6.642, 17.783], [9.969, 1.439, 16.999], [1.486, 8.391, 22.927], [4.985, 9.762, 21.454], [5.059, 9.51, 19.429], [8.346, 0.228, 17.355], [1.486, 5.95, 22.984], [2.197, 6.628, 12.63], [6.728, 3.1, 20.979], [6.921, 4.197, 17.338], [9.855, 4.211, 17.33], [2.624, 9.23, 13.646], [5.331, 5.57, 17.791], [8.473, 4.249, 19.338], [8.386, 1.626, 19.034], [6.259, 9.398, 15.188], [1.414, 10.272, 13.01], [4.867, 7.16, 18.538], [8.401, 5.286, 17.707], [5.148, 4.422, 19.195], [6.736, 7.905, 14.517], [1.538, 9.523, 19.391]]}, "structure_after_r2SCAN": {"cell_angstrom": [10.5, 10.5, 28.0], "elements": "O O Si O Si Si Si O O O O Si O O O O O O O Si O Si O Si O Si Si O O Si O Si O O O O O Si O O Si O Si Si O O Si O O O O Si Si O O O Si O Si O O O O O O O O Si O Si Si O Hf O O Hf O Hf O O Hf O Hf O O O O O Hf Hf O O Hf O O O O Hf O O Hf O O O O O O O Hf Hf O O O O Hf O Hf O Hf Hf O O Hf Hf Hf O O Hf O O Hf O Hf O O O O Hf O Hf O O O O O O Ge O O Ge Ge O Ge O O O", "tags": "011100011011011010010101011011011011110001000101111110110001100010011101221111111222212112211211212112111122122121222221122211212222211122112121111111111111", "positions_angstrom": [[1.367, 3.552, 9.042], [1.327, 3.947, 11.638], [7.034, 4.645, 9.5], [5.277, 3.963, 12.977], [2.68, 0.043, 7.247], [1.785, 3.06, 7.545], [7.221, 2.867, 5.93], [4.715, 10.261, 15.059], [7.098, 2.155, 12.116], [1.906, 1.447, 7.478], [6.618, 10.12, 11.525], [7.825, 10.042, 10.46], [5.672, 4.278, 8.634], [3.092, 2.809, 13.49], [8.736, 8.752, 10.742], [3.459, 10.0, 8.593], [3.6, 5.17, 14.55], [0.466, 3.497, 6.62], [2.461, 7.602, 8.572], [3.142, 6.281, 15.614], [6.526, 1.433, 5.529], [3.356, 6.675, 11.455], [8.234, 2.994, 7.283], [8.298, 2.38, 11.061], [9.153, 5.465, 6.553], [5.912, 5.333, 12.393], [0.083, 3.925, 12.645], [6.089, 9.77, 6.763], [8.692, 0.913, 10.496], [6.308, 0.832, 12.56], [8.081, 5.749, 8.871], [10.339, 8.832, 10.753], [2.143, 1.093, 11.807], [5.876, 3.805, 6.143], [0.913, 8.97, 16.651], [0.317, 7.342, 11.123], [6.594, 5.21, 10.953], [2.286, 4.004, 10.367], [10.291, 7.312, 7.866], [7.688, 7.738, 7.341], [4.943, 3.433, 7.454], [9.45, 3.1, 11.886], [8.811, 6.591, 7.674], [9.366, 3.856, 6.4], [3.839, 0.305, 6.099], [3.621, 8.112, 10.702], [5.399, 0.698, 6.495], [3.498, 2.951, 10.736], [0.083, 7.857, 13.766], [6.976, 5.743, 13.554], [2.981, 5.487, 10.37], [0.598, 6.817, 12.632], [6.95, 6.58, 14.921], [5.242, 8.067, 8.553], [10.23, 5.484, 12.891], [4.741, 6.421, 12.241], [3.756, 8.474, 9.124], [8.5, 3.417, 5.011], [6.584, 8.789, 7.93], [4.738, 1.141, 12.408], [0.353, 3.277, 14.086], [1.533, 9.385, 6.95], [3.312, 3.668, 7.244], [7.314, 9.8, 8.979], [4.842, 2.937, 15.458], [0.505, 9.265, 9.343], [5.182, 1.82, 7.686], [3.425, 2.021, 12.081], [7.829, 3.289, 9.835], [4.239, 3.73, 14.202], [1.046, 8.33, 8.129], [0.152, 9.886, 11.919], [8.581, 10.084, 21.282], [5.083, 1.019, 22.809], [1.77, 7.305, 18.633], [2.625, 9.681, 15.467], [1.782, 3.589, 16.971], [1.035, 2.215, 15.555], [7.247, 6.749, 18.177], [3.478, 7.836, 15.622], [1.181, 5.622, 17.513], [10.328, 5.952, 21.0], [1.576, 4.833, 21.286], [3.331, 0.696, 20.997], [3.329, 5.943, 20.991], [8.642, 9.604, 18.798], [10.331, 0.701, 20.989], [6.932, 0.4, 14.022], [9.962, 7.954, 15.594], [6.83, 7.419, 22.382], [1.578, 1.018, 22.81], [8.391, 6.441, 15.723], [6.66, 8.625, 18.657], [1.576, 3.46, 22.76], [6.806, 1.661, 17.013], [1.475, 6.263, 15.665], [5.075, 3.461, 22.764], [4.748, 1.253, 16.539], [3.328, 3.417, 20.804], [0.952, 0.436, 14.489], [10.191, 2.997, 18.668], [8.578, 6.272, 22.816], [3.641, 10.001, 17.293], [2.767, 1.319, 16.023], [3.541, 5.627, 17.121], [5.73, 6.292, 15.941], [10.329, 8.675, 20.803], [6.829, 8.673, 20.799], [6.72, 3.081, 18.598], [10.33, 7.422, 22.388], [5.08, 6.27, 22.805], [4.706, 2.226, 18.366], [10.331, 3.425, 20.802], [8.954, 9.586, 15.858], [3.331, 7.416, 22.379], [3.33, 8.669, 20.795], [10.331, 2.168, 22.384], [6.831, 0.7, 20.992], [6.831, 2.166, 22.387], [2.866, 3.076, 18.691], [1.395, 1.96, 19.076], [8.581, 1.018, 22.81], [1.58, 10.083, 21.281], [3.33, 2.166, 22.388], [0.217, 8.617, 18.637], [1.528, 4.598, 19.232], [8.579, 8.713, 22.755], [3.373, 8.725, 18.697], [5.079, 8.711, 22.753], [8.582, 3.46, 22.758], [5.079, 4.828, 21.285], [6.831, 5.948, 20.994], [8.58, 4.835, 21.287], [6.628, 9.612, 16.838], [9.912, 6.936, 17.63], [10.084, 1.682, 16.878], [1.582, 8.712, 22.754], [5.081, 10.082, 21.281], [5.147, 9.796, 19.261], [8.437, 0.525, 17.208], [1.582, 6.271, 22.811], [2.21, 6.658, 12.612], [6.825, 3.421, 20.806], [7.031, 4.437, 17.174], [9.934, 4.498, 17.176], [2.674, 9.324, 13.479], [5.398, 5.859, 17.659], [8.574, 4.568, 19.183], [8.488, 1.935, 18.885], [6.329, 9.598, 15.044], [1.48, 10.398, 12.867], [4.949, 7.426, 18.435], [8.464, 5.554, 17.541], [5.235, 4.695, 19.037], [6.823, 8.108, 14.37], [1.631, 9.82, 19.212]]}, "run_times": ["melt and quench of 2 cells with the learned potential PET-MAD, 64 runs (156 atoms): 2,518 to 5,607 s each on 4 vCPUs (AMD EPYC, Intel Xeon).", "r²SCAN relaxation, 128 runs (156 atoms): 89 to 1,239 s each on 16 vCPUs (AMD EPYC, Intel Xeon).", "HSE06 single point, 3 runs (156 atoms): 444 to 1,556 s each on 16 vCPUs (AMD EPYC, Intel Xeon)."]}